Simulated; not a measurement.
{"material": "amorphous Al₆₆Y₃₄ oxide", "nominal_atomic_percent": {"Al": 26.4, "O": 60.0, "Y": 13.6}, "how_its_cells_were_made": "The learned potential PET-MAD-S 1.6 cooled 6 melts of about 100 atoms (starting temperature 3400 to 4100 K) at 76 to 91 K/ps, with its pressure corrected to DFT's, to 45% of their starting temperature, and then to 300 K in a few ps. VASP, in r²SCAN+rVV10 without spin, then relaxed each glass's atoms and volume at 0 K. Springs kept the hot anions from pairing. So fast a quench leaves more disorder than a real glass has, and the composition may really crystallise or unmix.", "cell": "Number 1 of 6. One cell's values scatter about the glass's.", "atoms_in_the_cell": {"Al": 26, "O": 60, "Y": 14}, "structure": {"method": "A learned potential's quench, last relaxed in r²SCAN+rVV10 by our DFT code.", "cubic_cell_side_angstrom": 10.713, "positions_angstrom": {"Al": [[8.91, 1.33, 6.78], [4.96, 6.18, 7.04], [4.01, 4.26, 4.57], [3.06, 6.26, 9.93], [6.8, 4.95, 4.2], [8.83, 9.26, 8.6], [2.26, 5.54, 6.95], [4.38, 0.66, 9.05], [5.83, 1.64, 0.92], [9.71, 5.24, 1.44], [6.74, 9.8, 10.43], [3.46, 2.31, 7.02], [8.61, 1.76, 2.09], [10.3, 4.18, 6.91], [9.7, 4.14, 3.88], [0.39, 8.2, 6.92], [2.03, 9.51, 3.34], [0.48, 1.8, 2.15], [0.76, 2.01, 5.23], [6.67, 10.03, 3.27], [7.28, 4.27, 0.36], [3.03, 0.97, 0.89], [6.75, 6.99, 9.48], [2.55, 10.53, 6.44], [6.83, 2.07, 4.54], [4.42, 5.17, 1.87]], "O": [[9.87, 2.9, 2.61], [7.83, 0.96, 3.44], [7.73, 7.92, 8.31], [3.3, 10.58, 10.25], [10.02, 1.01, 5.47], [0.05, 3.68, 5.26], [9.92, 0.71, 1.54], [7.97, 6.35, 4.08], [5.63, 0.57, 4.34], [1.18, 4.29, 7.68], [6.18, 10.63, 1.21], [0.32, 9.34, 3.29], [10.39, 8.41, 8.62], [1.67, 9.34, 7.27], [7.86, 6.01, 10.41], [3.08, 2.21, 8.78], [5.57, 8.64, 2.86], [5.84, 10.24, 8.96], [1.37, 1.58, 3.63], [1.1, 6.71, 6.57], [9.7, 8.42, 5.96], [9.13, 5.45, 7.29], [4.09, 0.45, 7.19], [9.86, 7.01, 1.08], [3.26, 4.53, 3.01], [1.44, 8.78, 0.9], [5.28, 7.88, 6.45], [9.41, 2.8, 7.56], [1.78, 1.39, 6.54], [3.65, 5.64, 5.68], [2.91, 10.08, 4.8], [6.31, 5.46, 5.91], [3.19, 2.92, 5.34], [6.24, 8.11, 0.09], [4.99, 3.25, 7.28], [8.07, 3.66, 4.51], [3.59, 6.54, 1.07], [5.6, 3.41, 4.19], [10.35, 4.48, 10.7], [5.56, 4.58, 0.71], [10.66, 5.31, 2.92], [3.68, 7.93, 9.7], [7.13, 3.63, 9.43], [8.07, 4.87, 1.89], [8.47, 10.53, 7.5], [5.27, 1.79, 10.03], [2.99, 10.5, 2.22], [7.34, 2.49, 1.16], [2.95, 4.52, 10.43], [5.95, 5.84, 8.47], [2.74, 7.9, 3.18], [1.56, 1.91, 0.78], [3.49, 5.79, 8.16], [1.33, 6.65, 9.94], [8.2, 9.14, 2.56], [4.29, 1.93, 1.71], [5.54, 5.89, 3.17], [7.24, 1.69, 6.24], [8.49, 9.73, 10.25], [7.23, 9.28, 5.0]], "Y": [[4.5, 7.57, 4.4], [1.84, 8.87, 9.49], [9.99, 9.25, 1.24], [3.71, 1.39, 3.76], [7.35, 7.11, 2.06], [6.2, 10.24, 6.7], [4.13, 8.73, 1.06], [9.33, 9.9, 4.46], [7.85, 7.21, 6.06], [7.22, 3.86, 7.37], [1.37, 3.35, 9.76], [1.45, 6.7, 1.86], [4.79, 3.83, 9.39], [9.89, 6.26, 9.4]]}}, "density": {"method": "The volume that VASP's r²SCAN+rVV10 gave after the learned potential's quench.", "known_error": "It was 4% from the measured density (root mean square) in 45 oxide glasses and dense films.", "g_per_cm3": 3.92}, "thermal_conductivity": {"method": "Calculated by the harmonic theory of Allen and Feldman, in r²SCAN+rVV10 without spin, by our plane-wave PAW DFT code. That relaxed the cell's atoms again at its volume, to 0.003 eV/Å, and found its force constants by perturbation theory, at 500 eV and Γ. They were interpolated to 4×4×4 wavevectors, with the long-ranged forces of the Born charges. A mode's diffusivity sums its couplings to the others by the heat flux, and we gave that sum's delta function a Gaussian's standard deviation of 1.3 meV, which is four spacings of the lower half of the modes. The modes have Bose–Einstein statistics, and the structure is frozen at every temperature. Anharmonicity, the long free paths of sound waves, any electrons' heat and a film's interfaces are left out.", "known_error": "It usually reads low, and it failed its check on films. For about 55 bulk oxide glasses at room temperature, it gave a median 0.8 of the measured value, and 0.65 to 1.1 for eight in ten. About a quarter of those were measured as diffusivities, which we multiplied by our own heat capacities. For 19 oxide and nitride films the median was 0.8 too, but that range was 0.5 to 1.6, and it predicted the changes between one laboratory's films no better than assuming none. In–Zn and In–Ga–Zn oxides read 0.45 to 0.75, and no oxide of Hf or Zr could be checked. Other temperatures are nearly unchecked, and the cold values can be much lower still, as Si₃N₄'s was at 100 K.", "at_300_k_w_per_m_k": 1.05, "along_x_y_and_z_at_300_k_w_per_m_k": [1.09, 1.0, 1.05], "by_temperature_w_per_m_k": {"100 K": 0.47, "150 K": 0.686, "200 K": 0.845, "250 K": 0.962, "300 K": 1.05, "400 K": 1.15, "500 K": 1.22, "600 K": 1.25}}, "dielectric_response": {"method": "Perturbation theory in r²SCAN+rVV10 by our DFT code, on a shifted 2×2×2 mesh, with the ions' part from the harmonic modes at Γ. One soft mode can dominate that part in a cell.", "known_error": "These weren't themselves checked against measurements. In 356 oxide cells both constants were a median 2% above those of a method in VASP, whose static constant erred by about 25% against measured oxides. That one was 1.6 to 1.8 times too high for five of nine films with much La or Zr, and only 0.4 to 0.6 of the four highest measured constants, those of Nb₂O₅, SrTa₂O₆, LaLuO₃ and a bismuth borate.", "electronic_dielectric_constant": 3.18, "static_dielectric_constant": 13.3, "mean_born_charges_e": {"Al": 2.74, "O": -2.02, "Y": 3.59}}, "run_times": ["r²SCAN+rVV10 relaxation, perturbation theory with a field and Allen–Feldman sums in our DFT code (100 atoms): 376 s on 16 vCPUs (AMD EPYC)."]}